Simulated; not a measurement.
{"formula": "TbOCl", "space_group": "P4/nmm", "property": "lattice thermal conductivity", "of": {"temperature_K": 300}, "method": {"name": "the phonons' Boltzmann equation with three-phonon, four-phonon and isotope scattering, and wave-like tunnelling between branches, on forces from r²SCAN", "program": "Our DFT code, phono3py 4.13 and FourPhonon 1.3, with our own scripts for the force constants", "known_error": "In our test of r²SCAN near 300 K on 44 crystals that are bonded in three dimensions, it lay typically 13% above single crystals' measured values and 50% above polycrystals', and one in ten was off by a factor of 2."}, "notes": ["The crystal is taken as perfectly ordered, and any mixing of its elements on one kind of site, as in a solid solution, would usually lower the conductivity, and greatly if their masses differ widely.", "The conductivity is a mean over directions, for the perfect lattice as it is at 0 K, whether or not that survives to this temperature.", "The force constants were fitted to the forces in 108 randomly displaced supercells, with Born charges found by perturbation theory in our DFT code with r²SCAN.", "The strongest bonds set the cubic forces' share, which says little of a loosely held atom.", "The carriers' medians are weighted by the heat that each mode carries, and that of the free path needn't be the product of the other two. These medians follow whichever modes still carry the heat, so more scattering can raise them.", "The carriers' speed along a direction is only its part that way, and the figures that name no direction are of the mean.", "Branches are counted from the lowest at each wavevector.", "The phonons' mesh has 2,025 wavevectors, and a listed mode's share of the heat is that of all its equivalent wavevectors together. The modes nearest Γ also stand for the longer waves that the mesh misses, so their shares, and those of the lowest frequencies, depend on the mesh.", "Tunnelling between branches is in the conductivity, and is left out of the shares of the heat and of the medians.", "The 4f levels of Tb, which scatter phonons and hold heat in a real crystal, are left out.", "Wavevectors q are in the reciprocal axes of the conventional cell.", "Our tests of these vibrations against measurement had no crystal with a partly filled 4f shell in the core.", "The remaining notes are on the crystal's structure and ground state.", "Tb is calculated as trivalent, with its 4f electrons held in the core, so their moment and levels are left out. Its PAW file is pslibrary's, regenerated with an added f projector that was set by agreement with VASP.", "Tb's filled 4f level can really lie above the anions' bands, and narrow the gap greatly.", "The gap in r²SCAN is usually too narrow, unless a real 4f level lies inside it."], "caution": "Some of these results are doubtful; see the notes after them.", "values": {"conductivity_W_per_m_K": 5.6, "conductivity_by_axis_W_per_m_K": {"a": 7.7, "b": 7.7, "c": 1.6}, "isotopically_pure_conductivity_W_per_m_K": 5.7, "conductivity_in_100_nm_grains_W_per_m_K": 4.6, "conductivity_by_axis_within_one_100_nm_grain_W_per_m_K": {"a": 6.2, "b": 6.2, "c": 1.2}, "frequency_below_which_heat_is_carried_in_100_nm_grains_cm-1": {"50%": 103, "90%": 436}, "percent_of_heat_by_the_lowest_three_branches_in_100_nm_grains": 51, "lattice_thermal_diffusivity_mm2_per_s": 2.7, "isochoric_heat_capacity_MJ_per_m3_K": 2.1, "heat_carriers": {"median_free_path_nm": 11, "median_speed_km_per_s": 2.5, "median_lifetime_ps": 4.7, "percent_of_heat_capacity_that_carries_half_the_heat": 5.7}, "heat_carriers_along_the_best_direction": {"median_speed_km_per_s": 2.2, "median_lifetime_ps": 4.6, "percent_of_heat_capacity_that_carries_half_the_heat": 3.5}, "heat_carriers_along_the_worst_direction": {"median_speed_km_per_s": 1.2, "median_lifetime_ps": 6.5, "percent_of_heat_capacity_that_carries_half_the_heat": 0.78}, "frequency_below_which_heat_is_carried_cm-1": {"50%": 83, "90%": 427}, "percent_of_heat_by_frequency_cm-1": {"0 to 50": 26, "50 to 100": 31, "100 to 150": 12, "150 to 200": 10, "200 to 250": 0, "250 to 300": 0, "300 to 350": 0, "350 to 400": 5, "400 to 450": 10, "450 to 500": 3, "over 500": 2}, "percent_of_heat_by_branch": {"1": 16, "2": 24, "3": 19, "4": 2, "5": 2, "6": 3, "7 to 18": 34}, "modes_that_carry_the_most_heat": [{"branch": 3, "at": "q = (1/15, 0, 0)", "equivalent_wavevectors": 4, "frequency_cm-1": 28, "speed_km_per_s": 4.9, "lifetime_ps": 50, "percent_of_heat": 3.3}, {"branch": 2, "at": "q = (1/15, 1/15, 0)", "equivalent_wavevectors": 4, "frequency_cm-1": 24, "speed_km_per_s": 2.9, "lifetime_ps": 120, "percent_of_heat": 2.5}, {"branch": 2, "at": "q = (1/15, 0, 0)", "equivalent_wavevectors": 4, "frequency_cm-1": 18, "speed_km_per_s": 3.1, "lifetime_ps": 56, "percent_of_heat": 1.5}, {"branch": 3, "at": "q = (1/15, 0, 1/9)", "equivalent_wavevectors": 8, "frequency_cm-1": 35, "speed_km_per_s": 4.4, "lifetime_ps": 17, "percent_of_heat": 1.5}, {"branch": 2, "at": "q = (1/15, 1/15, 1/9)", "equivalent_wavevectors": 8, "frequency_cm-1": 27, "speed_km_per_s": 2.7, "lifetime_ps": 36, "percent_of_heat": 1.1}, {"branch": 3, "at": "q = (0, 0, 1/9)", "equivalent_wavevectors": 2, "frequency_cm-1": 19, "speed_km_per_s": 3.4, "lifetime_ps": 71, "percent_of_heat": 1.1}, {"branch": 2, "at": "q = (1/15, 0, 1/9)", "equivalent_wavevectors": 8, "frequency_cm-1": 22, "speed_km_per_s": 2.9, "lifetime_ps": 27, "percent_of_heat": 1.0}, {"branch": 2, "at": "q = (2/15, 1/15, 1/9)", "equivalent_wavevectors": 16, "frequency_cm-1": 40, "speed_km_per_s": 2.8, "lifetime_ps": 18, "percent_of_heat": 1.0}], "heat_capacity_weighted_anharmonic_linewidth_percent_of_frequency": 2.2, "cubic_forces_at_classical_thermal_displacements_percent_of_harmonic": 13, "four_phonon_percent_of_heat_carrying_phonons_scattering": 10, "tunnelling_percent_of_conductivity": 3}, "structure": {"origin_choice": 2, "cell": {"a": 3.903, "c": 6.687}, "sites": [["Tb", "2c", 0.25, 0.25, 0.1687], ["O", "2a", 0.75, 0.25, 0], ["Cl", "2c", 0.25, 0.25, 0.6293]], "relaxed_in": "r²SCAN", "starting_structure": "a calculated one from the Open Quantum Materials Database"}, "ground_state": {"method": "r²SCAN", "program": "our DFT code", "energy_above_hull_meV_per_atom": 0, "magnetic_order_without_4f_moments": "none"}, "notes_on_the_results": {"notes": ["The conductivity would be 12% higher without four-phonon scattering, and 2% lower in the relaxation-time approximation.", "Our own correction for the longest sound waves, which phono3py's mesh samples poorly, gives 6% of the conductivity.", "The grains' walls are taken to scatter every phonon. The conductivity in grains includes 0.16 W/(m K) of tunnelling, which was calculated again with the walls' scattering added to the modes' widths. The values by axis within one grain include tunnelling.", "By the fitted force constants, the lowest optical mode at Γ is 101 cm⁻¹, moving the atoms mostly perpendicular to c, with 83% of its kinetic energy on Cl and 17% on Tb; and the lowest mode of the waves that double the cell, at Z, is 38 cm⁻¹, moving the atoms mostly perpendicular to c, with 92% of its kinetic energy on Tb. Under 40 cm⁻¹ the fit can be off by tens of cm⁻¹, and can hide a weak instability. A mode can be low because its atoms are heavy, so these shares needn't show which atom is held most loosely.", "A separate calculation of its harmonic spectrum, by frozen waves, found no imaginary mode at its own wavevectors."]}, "run_times": {"this_property": ["Drawing of randomly displaced supercells: 1 s on 4 vCPUs (AMD EPYC).", "Our DFT code, r²SCAN single point, 112 runs: from 7 s (18 atoms, 8 k-points) to 22 s (30 atoms, 12 k-points) on 4 vCPUs (AMD EPYC), summing to 24 min.", "Our DFT code, r²SCAN DFPT permittivity and Born charges with their ground state (6 atoms, 96 k-points, 384-point k-mesh for the field's response in a reduced basis, 1,152-point k-mesh for the sum of the electric susceptibility): 68 s on 4 vCPUs (AMD EPYC).", "phono3py and FourPhonon, phonon Boltzmann transport with three-phonon scattering and randomly sampled four-phonon processes, after a fit of force constants to given forces (6 atoms, 2,025 three-phonon q-points): 3.0 min on 16 vCPUs (AMD EPYC).", "Together these used 2.5 vCPU-hours."]}}